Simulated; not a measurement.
{"formula": "Al2SeO6", "space_group": "Pnnm", "property": "Seebeck coefficient against doping and temperature", "of": {"carriers": "electrons"}, "method": {"name": "Boltzmann equation at a constant relaxation time, on HSE06's bands with spin–orbit coupling, as our own script fitted them to its levels and r²SCAN's", "program": "The DFT code and BoltzTraP2 26.3.1", "known_error": "In our only tests with gaps over 1 eV in r²SCAN, on three oxides and TiCoSb, whose gaps reach 2.2 eV, it fell short of all 14 measured coefficients, typically by a third."}, "notes": ["BoltzTraP2 interpolated the bands from 100 k-points that symmetry leaves distinct, and misses further points near the edges by about 2 meV.", "Each mass is that of one parabolic band with as many electrons and the same conductivity or Seebeck coefficient.", "The values without an axis are for grains of all orientations side by side.", "While one sign of carrier conducts, the coefficient depends on how the relaxation time changes with energy, and not on its length. The second set of values has scattering in proportion to the density of states, which in doped crystals missed measurements by more, nearly always falling short, and sometimes had the wrong sign.", "Doping only moves the Fermi level in the static crystal's bands, which is crude at 10²¹ per cm³. Phonon drag and polarons are left out, and whether the crystal can be so doped or so heated isn't calculated.", "The remaining notes are on the crystal's structure and ground state.", "The gap in r²SCAN is typically 20 to 30% too narrow, by our tests."], "structure": {"cell": {"a": 4.474, "b": 4.775, "c": 7.928}, "sites": [["Al", "4e", 0, 0, 0.1912], ["Se", "2c", 0, 0.5, 0], ["O", "4g", 0.1995, 0.1852, 0], ["O", "8h", 0.2257, 0.6632, 0.163]], "relaxed_in": "r²SCAN", "starting_structure": "a calculated one from the Alexandria database"}, "values": {"net_doping_per_cm3": [1e+18, 1e+19, 1e+20, 1e+21], "seebeck_coefficient_microvolt_per_K": {"300 K": [-443, -250, -90, -73], "600 K": [-562, -367, -195, -117], "900 K": [-670, -473, -288, -151]}, "seebeck_coefficient_with_scattering_by_density_of_states_microvolt_per_K": {"300 K": [-389, -200, -44, 51], "600 K": [-481, -285, -101, 41], "900 K": [-558, -360, -168, -3]}, "seebeck_coefficient_by_axis_microvolt_per_K": {"a": {"300 K": [-440, -247, -92, -65], "600 K": [-562, -367, -196, -114], "900 K": [-671, -474, -288, -152]}, "b": {"300 K": [-446, -252, -84, -70], "600 K": [-552, -356, -180, -111], "900 K": [-658, -460, -275, -148]}, "c": {"300 K": [-442, -249, -96, -81], "600 K": [-575, -380, -212, -124], "900 K": [-684, -486, -300, -154]}}, "conductivity_over_relaxation_time_1e18_per_ohm_m_s": {"300 K": [0.041, 0.41, 3.7, 17], "600 K": [0.031, 0.31, 2.7, 15], "900 K": [0.019, 0.19, 1.8, 12]}, "conductivity_over_relaxation_time_by_axis_1e18_per_ohm_m_s": {"a": {"300 K": [0.029, 0.29, 2.6, 12], "600 K": [0.022, 0.22, 1.9, 11], "900 K": [0.014, 0.14, 1.3, 8.5]}, "b": {"300 K": [0.052, 0.52, 4.8, 16], "600 K": [0.039, 0.39, 3.3, 15], "900 K": [0.023, 0.23, 2.1, 13]}, "c": {"300 K": [0.041, 0.4, 3.6, 22], "600 K": [0.032, 0.32, 2.9, 18], "900 K": [0.021, 0.21, 2.0, 14]}}, "fermi_level_above_the_conduction_band_bottom_eV": {"300 K": [-0.07, 0.0, 0.1, 0.27], "600 K": [-0.2, -0.08, 0.06, 0.23], "900 K": [-0.4, -0.22, -0.03, 0.18]}, "conductivity_mass_in_electron_masses": {"300 K": [0.69, 0.7, 0.77, 1.7], "600 K": [0.9, 0.91, 1.0, 1.9], "900 K": [1.5, 1.5, 1.6, 2.4]}, "seebeck_mass_in_electron_masses": {"300 K": [0.68, 0.68, 0.68, 2.5], "600 K": [0.85, 0.86, 0.99, 2.2], "900 K": [1.3, 1.3, 1.4, 2.1]}, "highest_power_factor_over_relaxation_time_1e10_W_per_m_K2_s": {"300 K": 9.0, "600 K": 20, "900 K": 27}, "doping_at_that_power_factor_per_cm3": {"300 K": 1e+21, "600 K": 1e+21, "900 K": 1e+21}, "seebeck_coefficient_at_that_power_factor_microvolt_per_K": {"300 K": -73, "600 K": -117, "900 K": -151}, "with_a_coefficient_of_at_least_100_microvolt_per_K": {"highest_power_factor_over_relaxation_time_1e10_W_per_m_K2_s": {"300 K": 3.3}, "doping_at_that_power_factor_per_cm3": {"300 K": 4e+19}, "seebeck_coefficient_at_that_power_factor_microvolt_per_K": {"300 K": -140}}, "gap_of_these_bands_eV": 4.82}, "ground_state": {"method": "r²SCAN", "program": "dft", "energy_above_hull_meV_per_atom": 38, "magnetic_order": "none"}, "notes_on_the_results": {"notes": ["The bands are r²SCAN's, corrected by a fit to HSE06's own levels at 40 k-points. Near the edges the fit misses a point that is left out of it by about 3 meV, on average.", "The bands have a gap of 4.82 eV, against a gap of 3.47 eV in r²SCAN with spin–orbit coupling.", "Within 0.3 eV of their bottom, the conduction bands have minima at Γ (one valley) and at a point near k = (0, 0.11, 0) (2 valleys, 0.24 eV higher). Here k is in the reciprocal axes of the conventional cell. Valleys with a barrier of under 15 meV between them count as one.", "The highest power factor is sought among the dopings of 10¹⁷ to 10²¹ per cm³ that give the coefficient the carriers' own sign, and leave the Fermi level within 0.5 eV of the gap. At 300, 600 and 900 K it is still rising at one of those limits. At 300 K its coefficient is under 100 μV/K in size, so the carriers' own conduction of heat would leave a poor thermoelectric."]}, "run_times": {"this_property": ["r²SCAN+SOC single point with band energies, 6 runs (18 atoms, 75 k-points): from 7 s (bands at 2 k-points) to 16 s (bands at 52 k-points) on 16 vCPUs (AMD EPYC), summing to 63 s.", "Gaussian-process model of a hybrid's correction to the bands, 3 runs: 1 to 2 s each on 4 vCPUs (AMD EPYC), summing to 5 s.", "HSE06+SOC single point with band energies, 2 runs (18 atoms, 24 k-points, light settings): 56 s (bands at 12 k-points) and 78 s (bands at 18 k-points) on 16 vCPUs (AMD EPYC).", "BoltzTraP2, band interpolation and Boltzmann transport (18 atoms, 10 bands, 100 irreducible k-points): 5 s on 4 vCPUs (AMD EPYC).", "BoltzTraP2, band interpolation and search for valleys (18 atoms, 10 bands, 100 irreducible k-points): 3 s on 4 vCPUs (AMD EPYC).", "Together these used 53 vCPU-minutes."]}}